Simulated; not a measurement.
{"material": "amorphous SiO₂/largely crystalline HfO₂ with an oxide layer of 50% Ho and 50% Tl", "family": "dipole layers between amorphous silica and largely crystalline hafnia", "design": {"dopant": "Ho", "codopant": "Tl", "share": 50}, "added_cations_1e14_per_cm2": {"Ho": 3.63, "Tl": 3.63}, "method": "Learned potentials made this structure. NEP89 quenched the two films, and PET-MAD relaxed them, and then, with every mass set to 25 u, melted the middle of the stack at 5000 K, held it at 3200 K for 4.5 ps, cooled it to 1400 K in 9 ps and then to 100 K, and relaxed it. r²SCAN in our DFT code at 500 eV (PAW, Γ point, dipole correction) then relaxed it for up to 12 steps, towards 0.12 eV/Å. Atoms tagged 0 stayed where the potentials put them, and those tagged 2 moved as one body. The undoped stacks' and crystalline oxides' values were calculated beforehand in our DFT code, with the same PAW files. A threshold shift is the vacuum step of a blank, which is the same stack with a layer of HfO₂, less this stack's. The learned potential is poor for open 4f shells, so it melted Y in place of Ho, and only the DFT relaxation tells the two apart. There Ho is trivalent, with its 4f electrons held in the core, so their levels are left out of the gap.", "check_against_measurements": "This method missed its check: for six elements, differences between mean shifts were 0.32 V off, where 0.25 was allowed and predicting no change gives 0.44. That supports a large change's direction, and not its size. The other quantities are unchecked. No measured shift was compared for Ho. No measured shift was compared for Tl.", "limits": "There is no silicon channel, gate metal or fixed charge, and the layer was put at the interface by hand. The potentials have no explicit long-range electrostatics. PET-MAD's energies favour large dipoles more than r²SCAN's do, so it probably exaggerates differences between layers. The slab's free faces can set its gap. The melt's height is fixed by an assumed volume for each oxide, which the added thickness mostly repeats.", "note": "This is one small glass. Its step scatters from glass to glass by 0.6 to 1.2 V, depending on the layer, so only the mean of many is a prediction. A state's shares are as our DFT code divides it among the atoms, and another division would give other shares.", "caution": "Some of these results are doubtful; see the notes after them.", "zero_of_the_shifts": "The blank only adds HfO₂ to HfO₂, which should shift nothing, yet its vacuum step lies 0.26 ± 0.05 V from that of the stack with no layer, for an unknown cause. So the zero of these shifts is unsure by about that much, and those from the blank were mostly more negative than the measured ones.", "threshold_shift_of_all_cells_V": {"mean": -0.807, "standard_error": 0.076, "cells": 126, "mean_from_the_stack_with_no_layer": -0.536}, "r2SCAN": {"vacuum_step_hafnia_less_silica_eV": -1.085, "slab_gap_eV": 3.776, "highest_filled_state_shares": {"O": 0.62, "Si": 0.02, "Hf": 0.02, "Ho": 0.01, "Tl": 0.34}, "lowest_empty_state_shares": {"O": 0.43, "Si": 0.0, "Hf": 0.56, "Ho": 0.0, "Tl": 0.01}, "threshold_shift_V": -0.284, "largest_force_left_eV_per_angstrom": 0.097, "dopants": {"Ho": {"effective_coordination_number": 5.23, "oxygen_bond_angstrom": 2.236, "share_of_its_oxygens_on_Si": 0.43, "share_of_its_oxygens_on_Hf": 0.67}, "Tl": {"effective_coordination_number": 5.7, "oxygen_bond_angstrom": 2.805, "share_of_its_oxygens_on_Si": 0.68, "share_of_its_oxygens_on_Hf": 0.41}}, "Si_O_Si_bridges": 43, "oxygens_on_one_Si": 10, "O_O_bonds": 0}, "structure_from_the_learned_potentials": {"cell_angstrom": [10.5, 10.5, 29.0], "elements": "O O Si O O O O Si Si O O Si O O O Si O O Si Si Si O O Si O O O Si O O Si Si O O O O O Si Si O O O Si Si O O Si O O Si O O O O O O O O O Si O Si Si O O O O Si Si O O Si Hf O O O Hf Hf O O O Hf O Hf O Hf Hf O O Hf Hf O O O O Hf O O O O Hf Hf O Hf Hf O O O O O O O O O Hf Hf Hf Hf O O O O O Hf O O Hf O O O O Hf O O O Hf Hf O O O Hf O O O O O Ho Ho O Tl O Tl Ho Tl Ho O O O Tl O", "tags": "1000101110101100011011011111001100111011010100010001010111100101000010001122121211112122222221222112121221121122111212221221111111121222112212211111111111111111", "positions_angstrom": [[7.242, 4.082, 10.516], [0.514, 7.755, 8.028], [7.578, 5.099, 6.067], [5.448, 2.96, 7.421], [9.549, 2.657, 10.436], [6.96, 9.418, 5.85], [10.012, 0.102, 11.151], [9.67, 4.381, 13.289], [2.535, 0.627, 9.374], [1.35, 4.02, 5.482], [2.582, 0.414, 15.056], [0.034, 3.964, 6.467], [1.207, 1.532, 9.493], [3.68, 2.136, 13.433], [3.249, 5.728, 5.713], [6.077, 6.374, 8.321], [7.47, 6.648, 5.493], [9.852, 6.3, 9.758], [10.203, 1.254, 10.003], [3.808, 7.034, 6.477], [8.09, 2.872, 11.118], [8.541, 3.232, 12.671], [5.039, 7.69, 5.648], [8.232, 9.455, 14.666], [0.958, 7.587, 11.436], [5.246, 10.172, 10.468], [7.142, 1.57, 10.727], [5.703, 4.611, 10.638], [6.71, 7.757, 7.754], [0.316, 5.029, 7.658], [6.653, 0.24, 9.859], [3.837, 0.652, 14.035], [4.504, 6.445, 7.851], [2.979, 3.756, 7.554], [0.676, 3.799, 13.449], [2.765, 0.229, 10.908], [9.739, 5.585, 12.201], [4.164, 3.02, 8.378], [10.014, 6.847, 11.28], [8.062, 0.917, 18.569], [4.05, 3.232, 5.23], [2.0, 6.24, 9.485], [5.555, 2.891, 5.815], [8.787, 9.605, 11.616], [9.461, 0.794, 8.661], [3.743, 1.508, 8.786], [9.966, 0.881, 7.131], [4.023, 9.904, 12.925], [0.534, 10.145, 6.819], [2.902, 4.169, 5.963], [2.411, 9.718, 8.558], [5.932, 6.097, 9.917], [6.595, 4.036, 5.303], [5.209, 4.568, 12.161], [0.008, 2.388, 6.855], [8.408, 10.066, 13.154], [7.707, 9.643, 10.414], [2.862, 5.91, 12.004], [3.505, 8.184, 10.912], [0.559, 6.25, 8.669], [9.084, 4.483, 5.901], [3.936, 9.71, 11.319], [1.488, 8.949, 7.472], [4.619, 3.793, 9.721], [8.576, 0.774, 6.321], [6.12, 1.372, 5.64], [6.996, 5.216, 7.602], [7.029, 0.372, 6.576], [2.381, 6.963, 10.928], [2.605, 8.134, 6.587], [6.599, 0.377, 8.2], [6.583, 7.89, 6.129], [4.114, 3.386, 19.479], [8.135, 8.546, 19.973], [6.573, 5.36, 23.762], [1.654, 0.112, 21.956], [7.704, 4.769, 18.176], [2.765, 8.859, 22.238], [2.993, 5.072, 20.19], [9.431, 3.611, 21.757], [7.831, 3.029, 17.095], [2.707, 6.937, 19.33], [2.657, 8.936, 20.088], [0.916, 3.852, 19.756], [4.131, 1.862, 23.726], [5.767, 9.481, 16.113], [0.179, 0.109, 23.343], [4.184, 0.113, 21.762], [9.38, 1.862, 23.717], [2.768, 1.862, 22.247], [8.015, 5.36, 22.234], [9.378, 5.365, 23.713], [6.574, 8.855, 23.762], [0.786, 5.946, 19.674], [1.322, 1.86, 23.77], [5.43, 0.107, 23.347], [4.182, 3.609, 21.763], [0.024, 0.241, 17.686], [2.649, 0.183, 18.23], [6.9, 3.608, 21.955], [6.377, 7.578, 19.413], [5.428, 7.107, 23.34], [2.549, 6.75, 17.428], [5.429, 3.608, 23.348], [8.017, 1.859, 22.24], [7.823, 5.814, 19.999], [6.778, 8.338, 17.585], [1.651, 3.61, 21.957], [4.5, 7.982, 15.823], [0.107, 8.671, 19.168], [9.429, 7.109, 21.751], [6.901, 0.109, 21.953], [0.438, 2.496, 16.378], [5.189, 0.496, 14.924], [4.388, 6.206, 16.613], [0.176, 3.61, 23.345], [6.333, 1.91, 18.049], [2.765, 5.362, 22.24], [1.321, 5.363, 23.764], [9.433, 0.114, 21.755], [5.336, 0.123, 17.746], [4.179, 7.108, 21.756], [6.574, 1.856, 23.766], [1.062, 10.464, 19.402], [0.271, 1.88, 19.618], [2.926, 1.814, 20.205], [4.261, 0.063, 19.588], [4.698, 6.543, 18.763], [3.804, 5.091, 15.098], [2.231, 3.551, 18.382], [6.483, 5.63, 16.722], [0.176, 7.11, 23.337], [7.738, 10.469, 15.854], [1.648, 7.11, 21.945], [4.131, 8.858, 23.712], [8.015, 8.859, 22.232], [9.635, 2.136, 17.799], [5.395, 9.032, 20.072], [6.899, 7.109, 21.945], [1.323, 8.857, 23.762], [9.603, 6.998, 19.629], [9.38, 8.861, 23.708], [4.129, 5.363, 23.718], [6.151, 3.88, 19.014], [8.94, 4.996, 14.593], [9.022, 8.019, 11.759], [8.74, 9.481, 17.858], [8.182, 6.677, 15.647], [9.416, 8.589, 15.374], [1.707, 8.385, 15.262], [5.447, 1.684, 19.854], [5.221, 7.001, 12.942], [2.479, 1.858, 16.809], [0.211, 1.382, 14.135], [3.009, 4.203, 13.271], [8.902, 6.597, 17.752], [6.983, 8.372, 14.666], [4.451, 2.696, 17.524], [6.312, 3.243, 14.449], [9.633, 4.003, 18.735]]}, "structure_after_r2SCAN": {"cell_angstrom": [10.5, 10.5, 29.0], "elements": "O O Si O O O O Si Si O O Si O O O Si O O Si Si Si O O Si O O O Si O O Si Si O O O O O Si Si O O O Si Si O O Si O O Si O O O O O O O O O Si O Si Si O O O O Si Si O O Si Hf O O O Hf Hf O O O Hf O Hf O Hf Hf O O Hf Hf O O O O Hf O O O O Hf Hf O Hf Hf O O O O O O O O O Hf Hf Hf Hf O O O O O Hf O O Hf O O O O Hf O O O Hf Hf O O O Hf O O O O O Ho Ho O Tl O Tl Ho Tl Ho O O O Tl O", "tags": "1000101110101100011011011111001100111011010100010001010111100101000010001122121211112122222221222112121221121122111212221221111111121222112212211111111111111111", "positions_angstrom": [[7.309, 3.994, 10.397], [0.514, 7.755, 8.028], [7.578, 5.099, 6.067], [5.448, 2.96, 7.421], [9.597, 2.621, 10.394], [6.96, 9.418, 5.85], [10.09, 0.017, 11.071], [9.823, 4.173, 13.221], [2.573, 0.6, 9.394], [1.35, 4.02, 5.482], [2.767, 0.041, 14.82], [0.034, 3.964, 6.467], [1.257, 1.511, 9.528], [3.897, 1.848, 13.307], [3.249, 5.728, 5.713], [6.077, 6.374, 8.321], [7.47, 6.648, 5.493], [9.898, 6.232, 9.794], [10.248, 1.22, 9.984], [3.808, 7.034, 6.477], [8.133, 2.801, 11.066], [8.608, 3.12, 12.606], [5.039, 7.69, 5.648], [8.455, 9.187, 14.547], [1.078, 7.376, 11.507], [5.291, 10.048, 10.317], [7.183, 1.488, 10.723], [5.782, 4.529, 10.591], [6.71, 7.757, 7.754], [0.316, 5.029, 7.658], [6.71, 0.17, 9.833], [4.051, 0.349, 13.876], [4.504, 6.445, 7.851], [2.979, 3.756, 7.554], [0.844, 3.614, 13.182], [2.854, 0.128, 10.899], [9.731, 5.507, 12.273], [4.164, 3.02, 8.378], [10.099, 6.726, 11.326], [8.372, 0.434, 18.44], [4.05, 3.232, 5.23], [2.019, 6.181, 9.415], [5.555, 2.891, 5.815], [8.881, 9.522, 11.558], [9.461, 0.794, 8.661], [3.743, 1.508, 8.786], [9.966, 0.881, 7.131], [4.242, 9.63, 12.764], [0.534, 10.145, 6.819], [2.902, 4.169, 5.963], [2.411, 9.718, 8.558], [5.968, 6.045, 9.912], [6.595, 4.036, 5.303], [5.358, 4.378, 12.124], [0.008, 2.388, 6.855], [8.569, 9.969, 13.11], [7.767, 9.571, 10.389], [3.056, 5.717, 11.863], [3.545, 8.05, 10.744], [0.559, 6.25, 8.669], [9.084, 4.483, 5.901], [4.014, 9.545, 11.176], [1.488, 8.949, 7.472], [4.626, 3.781, 9.714], [8.576, 0.774, 6.321], [6.12, 1.372, 5.64], [6.996, 5.216, 7.602], [7.029, 0.372, 6.576], [2.473, 6.799, 10.872], [2.605, 8.134, 6.587], [6.599, 0.377, 8.2], [6.583, 7.89, 6.129], [4.44, 2.831, 19.193], [8.38, 7.973, 19.688], [6.861, 4.768, 23.458], [1.942, -0.48, 21.652], [8.016, 4.22, 17.835], [3.053, 8.267, 21.933], [3.267, 4.49, 19.908], [9.719, 3.018, 21.453], [8.134, 2.469, 16.803], [2.995, 6.38, 19.091], [2.924, 8.378, 19.793], [1.226, 3.32, 19.45], [4.418, 1.27, 23.422], [5.971, 9.031, 15.866], [0.466, -0.483, 23.039], [4.472, -0.479, 21.458], [9.667, 1.27, 23.413], [3.056, 1.27, 21.942], [8.303, 4.767, 21.93], [9.666, 4.773, 23.409], [6.862, 8.263, 23.458], [1.085, 5.416, 19.364], [1.61, 1.268, 23.466], [5.717, -0.486, 23.042], [4.469, 3.017, 21.458], [0.28, -0.31, 17.41], [2.933, -0.389, 17.918], [7.188, 3.016, 21.651], [6.655, 6.981, 19.091], [5.716, 6.515, 23.036], [2.821, 6.305, 17.19], [5.717, 3.016, 23.043], [8.304, 1.267, 21.935], [8.118, 5.237, 19.685], [7.063, 7.786, 17.258], [1.939, 3.018, 21.652], [4.742, 7.514, 15.533], [0.339, 8.148, 18.913], [9.716, 6.517, 21.446], [7.189, -0.484, 21.648], [0.729, 1.991, 16.111], [5.37, 0.133, 14.804], [4.625, 5.749, 16.365], [0.464, 3.018, 23.041], [6.654, 1.349, 17.789], [3.053, 4.77, 21.936], [1.608, 4.77, 23.46], [9.72, -0.478, 21.451], [5.65, -0.442, 17.548], [4.467, 6.515, 21.452], [6.861, 1.264, 23.462], [1.347, 9.91, 19.098], [0.613, 1.345, 19.289], [3.222, 1.237, 19.89], [4.549, -0.502, 19.309], [4.967, 5.931, 18.495], [4.006, 4.614, 14.911], [2.547, 3.043, 18.082], [6.726, 5.15, 16.456], [0.464, 6.517, 23.033], [7.917, 10.113, 15.786], [1.936, 6.518, 21.641], [4.419, 8.266, 23.408], [8.303, 8.267, 21.928], [9.931, 1.607, 17.512], [5.638, 8.408, 19.74], [7.187, 6.517, 21.64], [1.61, 8.265, 23.458], [9.888, 6.446, 19.333], [9.668, 8.268, 23.403], [4.417, 4.77, 23.413], [6.472, 3.315, 18.7], [9.21, 4.644, 14.632], [9.136, 7.949, 11.712], [8.966, 9.005, 17.701], [8.355, 6.369, 15.487], [9.618, 8.281, 15.225], [1.858, 8.082, 15.253], [5.74, 1.134, 19.588], [5.398, 6.893, 12.729], [2.755, 1.355, 16.603], [0.551, 1.12, 13.814], [3.206, 3.926, 13.061], [9.174, 6.078, 17.474], [7.232, 8.083, 14.425], [4.748, 2.105, 17.265], [6.426, 2.93, 14.39], [9.947, 3.475, 18.428]]}, "notes_on_the_results": {"known_limit": "Where our DFT code holds a lanthanide's 4f shell in the core, it uses pslibrary's PAW files with an added f projector. That projector was set by agreement with VASP, so a repeat in VASP isn't wholly independent. "}, "run_times": ["melt and quench of 2 cells with the learned potential PET-MAD, 64 runs (160 atoms): 2,707 to 10,926 s each on 4 vCPUs (AMD EPYC, Intel Xeon).", "r²SCAN relaxation in our DFT code, 126 runs (160 atoms): 123 to 1,698 s each on 16 vCPUs (AMD EPYC, Intel Xeon).", "HSE06 single point in our DFT code, 4 runs (160 atoms): 469 to 783 s each on 16 vCPUs (AMD EPYC, Intel Xeon)."]}